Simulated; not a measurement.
{"formula": "C3H5LiO2", "space_group": "P2_1/c", "property": "shifts of the vibrations at Γ with pressure", "method": {"name": "harmonic modes at Γ, from force constants by displacements in r²SCAN+rVV10, in cells with 2% less and more volume, with the shape and atoms relaxed", "program": "The DFT code, with our own scripts for the modes and their slopes", "known_error": "In our tests on 14 insulators without moments, half of 62 measured slopes, all under 10 cm⁻¹ per GPa, were met within 0.4, and nine in ten within 1.1."}, "notes": ["A Grüneisen parameter is −d ln ν/d ln V, and a slope is that times the frequency over the bulk modulus, both at zero pressure and 0 K.", "Under 50 cm⁻¹ neither a Grüneisen parameter nor a slope counts as a value, since a small error in the forces can change them much.", "In our tests, two codes' Grüneisen parameters differed by up to 0.15 for lines above 170 cm⁻¹, and mostly by up to 0.4 for those from 90 to 150, and none under 90 was compared. For a line near 90 cm⁻¹ that pressure softens fast, they were −5.9 and −4.4.", "Polar modes are taken at their transverse frequencies.", "The cell's angles change too, so the axes' changes needn't add up to the volume's.", "The remaining notes are on the crystal's structure and ground state.", "The gap in r²SCAN+rVV10 is typically 20 to 30% too narrow, by our tests."], "caution": "Some of these results are doubtful; see the notes after them.", "values": {"highest_mode_slope_cm-1_per_GPa": 11.3, "highest_mode_gruneisen_parameter": 0.05, "least_gruneisen_parameter_of_modes_from_50_cm-1": -0.03, "modes": [{"frequency_cm-1": 46, "symmetry": "Bg", "allowed_in": "Raman", "gruneisen_parameter": null, "slope_cm-1_per_GPa": null, "kinetic_energy_and_motion": "C 44%, O 37%; shifts C₃H₅O₂ groups"}, {"frequency_cm-1": 79, "symmetry": "Ag", "allowed_in": "Raman", "gruneisen_parameter": 1.3, "slope_cm-1_per_GPa": 7.8, "kinetic_energy_and_motion": "C 67%, H 25%"}, {"frequency_cm-1": 80, "symmetry": "Au", "allowed_in": "infrared", "gruneisen_parameter": 2.3, "slope_cm-1_per_GPa": 13.3, "kinetic_energy_and_motion": "C 72%, H 24%; turns C₃H₅O₂ groups"}, {"frequency_cm-1": 82, "symmetry": "Bu", "allowed_in": "infrared", "gruneisen_parameter": 3.4, "slope_cm-1_per_GPa": 20.6, "kinetic_energy_and_motion": "C 64%, H 17%, O 16%"}, {"frequency_cm-1": 84, "symmetry": "Au", "allowed_in": "infrared", "gruneisen_parameter": 0.8, "slope_cm-1_per_GPa": 5.1, "kinetic_energy_and_motion": "O 39%, C 39%, H 16%; turns C₃H₅O₂ groups"}, {"frequency_cm-1": 93, "symmetry": "Ag", "allowed_in": "Raman", "gruneisen_parameter": 1.7, "slope_cm-1_per_GPa": 11.7, "kinetic_energy_and_motion": "O 63%, C 24%"}, {"frequency_cm-1": 94, "symmetry": "Bu", "allowed_in": "infrared", "gruneisen_parameter": 1.0, "slope_cm-1_per_GPa": 6.9, "kinetic_energy_and_motion": "C 48%, O 30%, H 16%; turns C₃H₅O₂ groups"}, {"frequency_cm-1": 94, "symmetry": "Bg", "allowed_in": "Raman", "gruneisen_parameter": 2.8, "slope_cm-1_per_GPa": 19.1, "kinetic_energy_and_motion": "C 53%, O 31%, H 15%; shifts C₃H₅O₂ groups"}, {"frequency_cm-1": 97, "symmetry": "Au", "allowed_in": "infrared", "gruneisen_parameter": 1.0, "slope_cm-1_per_GPa": 6.9, "kinetic_energy_and_motion": "O 55%, C 34%"}, {"frequency_cm-1": 99, "symmetry": "Ag", "allowed_in": "Raman", "gruneisen_parameter": 1.8, "slope_cm-1_per_GPa": 13.2, "kinetic_energy_and_motion": "C 58%, H 21%, O 20%; shifts C₃H₅O₂ groups"}, {"frequency_cm-1": 107, "symmetry": "Bg", "allowed_in": "Raman", "gruneisen_parameter": 2.9, "slope_cm-1_per_GPa": 22.7, "kinetic_energy_and_motion": "C 49%, H 35%, O 16%; bends C₃H₅O₂ groups"}, {"frequency_cm-1": 121, "symmetry": "Ag", "allowed_in": "Raman", "gruneisen_parameter": 2.1, "slope_cm-1_per_GPa": 18.9, "kinetic_energy_and_motion": "C 54%, H 41%; turns C₃H₅O₂ groups"}, {"frequency_cm-1": 122, "symmetry": "Bg", "allowed_in": "Raman", "gruneisen_parameter": 2.3, "slope_cm-1_per_GPa": 20.4, "kinetic_energy_and_motion": "C 43%, O 32%, H 25%; turns C₃H₅O₂ groups"}, {"frequency_cm-1": 129, "symmetry": "Bg", "allowed_in": "Raman", "gruneisen_parameter": 1.6, "slope_cm-1_per_GPa": 15.4, "kinetic_energy_and_motion": "C 54%, O 26%, H 20%; shifts C₃H₅O₂ groups"}, {"frequency_cm-1": 130, "symmetry": "Bu", "allowed_in": "infrared", "gruneisen_parameter": 2.0, "slope_cm-1_per_GPa": 18.8, "kinetic_energy_and_motion": "O 34%, H 34%, C 31%"}, {"frequency_cm-1": 135, "symmetry": "Au", "allowed_in": "infrared", "gruneisen_parameter": 4.0, "slope_cm-1_per_GPa": 39.6, "kinetic_energy_and_motion": "H 48%, C 44%; bends C₃H₅O₂ groups"}, {"frequency_cm-1": 138, "symmetry": "Bu", "allowed_in": "infrared", "gruneisen_parameter": 2.4, "slope_cm-1_per_GPa": 24.0, "kinetic_energy_and_motion": "C 36%, O 35%, H 28%; turns C₃H₅O₂ groups"}, {"frequency_cm-1": 156, "symmetry": "Ag", "allowed_in": "Raman", "gruneisen_parameter": 0.5, "slope_cm-1_per_GPa": 5.8, "kinetic_energy_and_motion": "O 47%, C 35%; shifts C₃H₅O₂ groups"}, {"frequency_cm-1": 164, "symmetry": "Ag", "allowed_in": "Raman", "gruneisen_parameter": 1.1, "slope_cm-1_per_GPa": 12.8, "kinetic_energy_and_motion": "O 59%, C 26%"}, {"frequency_cm-1": 177, "symmetry": "Au", "allowed_in": "infrared", "gruneisen_parameter": 0.72, "slope_cm-1_per_GPa": 9.4, "kinetic_energy_and_motion": "O 49%, C 43%; shifts C₃H₅O₂ groups"}, {"frequency_cm-1": 191, "symmetry": "Bg", "allowed_in": "Raman", "gruneisen_parameter": 0.18, "slope_cm-1_per_GPa": 2.6, "kinetic_energy_and_motion": "O 73%, C 16%"}, {"frequency_cm-1": 197, "symmetry": "Ag", "allowed_in": "Raman", "gruneisen_parameter": 0.48, "slope_cm-1_per_GPa": 6.9, "kinetic_energy_and_motion": "O 69%, C 19%"}, {"frequency_cm-1": 208, "symmetry": "Au", "allowed_in": "infrared", "gruneisen_parameter": 0.07, "slope_cm-1_per_GPa": 1.1, "kinetic_energy_and_motion": "O 89%; turns C₃H₅O₂ groups"}, {"frequency_cm-1": 216, "symmetry": "Bg", "allowed_in": "Raman", "gruneisen_parameter": 0.93, "slope_cm-1_per_GPa": 14.8, "kinetic_energy_and_motion": "O 53%, C 24%, H 22%"}, {"frequency_cm-1": 238, "symmetry": "Bu", "allowed_in": "infrared", "gruneisen_parameter": 0.59, "slope_cm-1_per_GPa": 10.4, "kinetic_energy_and_motion": "H 66%, O 19%; bends C₃H₅O₂ groups"}, {"frequency_cm-1": 244, "symmetry": "Au", "allowed_in": "infrared", "gruneisen_parameter": 0.62, "slope_cm-1_per_GPa": 11.1, "kinetic_energy_and_motion": "H 89%; bends C₃H₅O₂ groups"}, {"frequency_cm-1": 245, "symmetry": "Ag", "allowed_in": "Raman", "gruneisen_parameter": 0.77, "slope_cm-1_per_GPa": 13.8, "kinetic_energy_and_motion": "H 80%; bends C₃H₅O₂ groups"}, {"frequency_cm-1": 246, "symmetry": "Bg", "allowed_in": "Raman", "gruneisen_parameter": 0.59, "slope_cm-1_per_GPa": 10.6, "kinetic_energy_and_motion": "H 71%, O 19%; bends C₃H₅O₂ groups"}, {"frequency_cm-1": 249, "symmetry": "Bu", "allowed_in": "infrared", "gruneisen_parameter": 0.25, "slope_cm-1_per_GPa": 4.7, "kinetic_energy_and_motion": "O 61%, H 28%; bends C₃H₅O₂ groups"}, {"frequency_cm-1": 284, "symmetry": "Au", "allowed_in": "infrared", "gruneisen_parameter": 0.45, "slope_cm-1_per_GPa": 9.5, "kinetic_energy_and_motion": "O 37%, C 28%, H 18%; bends C₃H₅O₂ groups"}, {"frequency_cm-1": 308, "symmetry": "Ag", "allowed_in": "Raman", "gruneisen_parameter": 0.63, "slope_cm-1_per_GPa": 14.3, "kinetic_energy_and_motion": "O 40%, C 29%, Li 17%; bends C₃H₅O₂ groups"}, {"frequency_cm-1": 310, "symmetry": "Bu", "allowed_in": "infrared", "gruneisen_parameter": 0.42, "slope_cm-1_per_GPa": 9.5, "kinetic_energy_and_motion": "O 52%, C 27%, H 16%; bends C₃H₅O₂ groups"}, {"frequency_cm-1": 315, "symmetry": "Bg", "allowed_in": "Raman", "gruneisen_parameter": 0.55, "slope_cm-1_per_GPa": 12.7, "kinetic_energy_and_motion": "O 39%, C 32%, H 16%; bends C₃H₅O₂ groups"}, {"frequency_cm-1": 364, "symmetry": "Ag", "allowed_in": "Raman", "gruneisen_parameter": 0.87, "slope_cm-1_per_GPa": 23.5, "kinetic_energy_and_motion": "Li 74%, O 17%"}, {"frequency_cm-1": 381, "symmetry": "Bg", "allowed_in": "Raman", "gruneisen_parameter": 0.83, "slope_cm-1_per_GPa": 23.2, "kinetic_energy_and_motion": "Li 78%, O 17%"}, {"frequency_cm-1": 387, "symmetry": "Au", "allowed_in": "infrared", "gruneisen_parameter": 0.67, "slope_cm-1_per_GPa": 19.2, "kinetic_energy_and_motion": "Li 78%, O 17%"}, {"frequency_cm-1": 399, "symmetry": "Bu", "allowed_in": "infrared", "gruneisen_parameter": 0.51, "slope_cm-1_per_GPa": 15.1, "kinetic_energy_and_motion": "Li 75%"}, {"frequency_cm-1": 438, "symmetry": "Au", "allowed_in": "infrared", "gruneisen_parameter": 0.44, "slope_cm-1_per_GPa": 14.2, "kinetic_energy_and_motion": "Li 59%, C 22%"}, {"frequency_cm-1": 460, "symmetry": "Bu", "allowed_in": "infrared", "gruneisen_parameter": 0.42, "slope_cm-1_per_GPa": 14.4, "kinetic_energy_and_motion": "Li 49%, O 20%, C 19%"}, {"frequency_cm-1": 462, "symmetry": "Bg", "allowed_in": "Raman", "gruneisen_parameter": 0.39, "slope_cm-1_per_GPa": 13.4, "kinetic_energy_and_motion": "Li 60%, C 17%"}, {"frequency_cm-1": 467, "symmetry": "Ag", "allowed_in": "Raman", "gruneisen_parameter": 0.37, "slope_cm-1_per_GPa": 12.6, "kinetic_energy_and_motion": "Li 47%, C 21%, O 21%"}, {"frequency_cm-1": 470, "symmetry": "Ag", "allowed_in": "Raman", "gruneisen_parameter": 0.73, "slope_cm-1_per_GPa": 25.5, "kinetic_energy_and_motion": "Li 79%"}, {"frequency_cm-1": 495, "symmetry": "Au", "allowed_in": "infrared", "gruneisen_parameter": 0.62, "slope_cm-1_per_GPa": 22.6, "kinetic_energy_and_motion": "Li 70%"}, {"frequency_cm-1": 504, "symmetry": "Bu", "allowed_in": "infrared", "gruneisen_parameter": 0.67, "slope_cm-1_per_GPa": 24.8, "kinetic_energy_and_motion": "Li 82%"}, {"frequency_cm-1": 531, "symmetry": "Bg", "allowed_in": "Raman", "gruneisen_parameter": 0.65, "slope_cm-1_per_GPa": 25.5, "kinetic_energy_and_motion": "Li 69%, O 15%"}, {"frequency_cm-1": 549, "symmetry": "Au", "allowed_in": "infrared", "gruneisen_parameter": 0.39, "slope_cm-1_per_GPa": 15.7, "kinetic_energy_and_motion": "O 34%, Li 32%, H 18%; bends C₃H₅O₂ groups"}, {"frequency_cm-1": 551, "symmetry": "Bg", "allowed_in": "Raman", "gruneisen_parameter": 0.29, "slope_cm-1_per_GPa": 11.8, "kinetic_energy_and_motion": "Li 36%, H 25%, C 21%; bends C₃H₅O₂ groups"}, {"frequency_cm-1": 563, "symmetry": "Bu", "allowed_in": "infrared", "gruneisen_parameter": 0.47, "slope_cm-1_per_GPa": 19.4, "kinetic_energy_and_motion": "Li 42%, O 27%, H 17%"}, {"frequency_cm-1": 564, "symmetry": "Ag", "allowed_in": "Raman", "gruneisen_parameter": 0.46, "slope_cm-1_per_GPa": 19.2, "kinetic_energy_and_motion": "Li 47%, O 26%"}, {"frequency_cm-1": 606, "symmetry": "Bu", "allowed_in": "infrared", "gruneisen_parameter": 0.14, "slope_cm-1_per_GPa": 6.1, "kinetic_energy_and_motion": "O 36%, C 32%, H 24%; bends C₃H₅O₂ groups"}, {"frequency_cm-1": 606, "symmetry": "Au", "allowed_in": "infrared", "gruneisen_parameter": 0.17, "slope_cm-1_per_GPa": 7.8, "kinetic_energy_and_motion": "O 33%, C 33%, H 27%; bends C₃H₅O₂ groups"}, {"frequency_cm-1": 611, "symmetry": "Ag", "allowed_in": "Raman", "gruneisen_parameter": 0.17, "slope_cm-1_per_GPa": 7.5, "kinetic_energy_and_motion": "O 36%, C 34%, H 26%; bends C₃H₅O₂ groups"}, {"frequency_cm-1": 623, "symmetry": "Bg", "allowed_in": "Raman", "gruneisen_parameter": 0.24, "slope_cm-1_per_GPa": 11.1, "kinetic_energy_and_motion": "O 39%, C 22%, Li 20%; bends C₃H₅O₂ groups"}, {"frequency_cm-1": 677, "symmetry": "Au", "allowed_in": "infrared", "gruneisen_parameter": 0.13, "slope_cm-1_per_GPa": 6.7, "kinetic_energy_and_motion": "O 41%, C 36%, H 20%; bends C₃H₅O₂ groups"}, {"frequency_cm-1": 679, "symmetry": "Ag", "allowed_in": "Raman", "gruneisen_parameter": 0.13, "slope_cm-1_per_GPa": 6.4, "kinetic_energy_and_motion": "O 40%, C 36%, H 22%; bends C₃H₅O₂ groups"}, {"frequency_cm-1": 681, "symmetry": "Bu", "allowed_in": "infrared", "gruneisen_parameter": 0.13, "slope_cm-1_per_GPa": 6.7, "kinetic_energy_and_motion": "O 42%, C 36%, H 20%; bends C₃H₅O₂ groups"}, {"frequency_cm-1": 683, "symmetry": "Bg", "allowed_in": "Raman", "gruneisen_parameter": 0.12, "slope_cm-1_per_GPa": 6.2, "kinetic_energy_and_motion": "O 38%, C 38%, H 23%; bends C₃H₅O₂ groups"}, {"frequency_cm-1": 808, "symmetry": "Bu", "allowed_in": "infrared", "gruneisen_parameter": -0.03, "slope_cm-1_per_GPa": -1.9, "kinetic_energy_and_motion": "H 65%, C 31%; bends C₃H₅O₂ groups"}, {"frequency_cm-1": 812, "symmetry": "Au", "allowed_in": "infrared", "gruneisen_parameter": 0.01, "slope_cm-1_per_GPa": 0.6, "kinetic_energy_and_motion": "H 64%, C 31%; bends C₃H₅O₂ groups"}, {"frequency_cm-1": 815, "symmetry": "Ag", "allowed_in": "Raman", "gruneisen_parameter": 0.0, "slope_cm-1_per_GPa": 0.2, "kinetic_energy_and_motion": "H 64%, C 31%; bends C₃H₅O₂ groups"}, {"frequency_cm-1": 816, "symmetry": "Bg", "allowed_in": "Raman", "gruneisen_parameter": 0.0, "slope_cm-1_per_GPa": 0.1, "kinetic_energy_and_motion": "H 64%, C 31%; bends C₃H₅O₂ groups"}, {"frequency_cm-1": 891, "symmetry": "Ag", "allowed_in": "Raman", "gruneisen_parameter": 0.08, "slope_cm-1_per_GPa": 5.2, "kinetic_energy_and_motion": "O 45%, C 35%, H 20%"}, {"frequency_cm-1": 891, "symmetry": "Au", "allowed_in": "infrared", "gruneisen_parameter": 0.07, "slope_cm-1_per_GPa": 4.4, "kinetic_energy_and_motion": "O 43%, C 34%, H 22%"}, {"frequency_cm-1": 897, "symmetry": "Bu", "allowed_in": "infrared", "gruneisen_parameter": 0.11, "slope_cm-1_per_GPa": 7.2, "kinetic_energy_and_motion": "O 43%, C 36%, H 21%"}, {"frequency_cm-1": 900, "symmetry": "Bg", "allowed_in": "Raman", "gruneisen_parameter": 0.1, "slope_cm-1_per_GPa": 6.9, "kinetic_energy_and_motion": "O 44%, C 36%, H 19%"}, {"frequency_cm-1": 1017, "symmetry": "Ag", "allowed_in": "Raman", "gruneisen_parameter": 0.01, "slope_cm-1_per_GPa": 0.9, "kinetic_energy_and_motion": "H 48%, C 39%"}, {"frequency_cm-1": 1018, "symmetry": "Au", "allowed_in": "infrared", "gruneisen_parameter": 0.01, "slope_cm-1_per_GPa": 1.1, "kinetic_energy_and_motion": "H 47%, C 38%"}, {"frequency_cm-1": 1018, "symmetry": "Bu", "allowed_in": "infrared", "gruneisen_parameter": 0.02, "slope_cm-1_per_GPa": 1.7, "kinetic_energy_and_motion": "H 47%, C 39%"}, {"frequency_cm-1": 1022, "symmetry": "Bg", "allowed_in": "Raman", "gruneisen_parameter": 0.04, "slope_cm-1_per_GPa": 2.8, "kinetic_energy_and_motion": "H 47%, C 41%"}, {"frequency_cm-1": 1092, "symmetry": "Au", "allowed_in": "infrared", "gruneisen_parameter": 0.03, "slope_cm-1_per_GPa": 2.8, "kinetic_energy_and_motion": "C 57%, H 40%; bends C₃H₅O₂ groups"}, {"frequency_cm-1": 1092, "symmetry": "Bu", "allowed_in": "infrared", "gruneisen_parameter": 0.03, "slope_cm-1_per_GPa": 2.4, "kinetic_energy_and_motion": "H 48%, C 48%; bends C₃H₅O₂ groups"}, {"frequency_cm-1": 1093, "symmetry": "Ag", "allowed_in": "Raman", "gruneisen_parameter": 0.05, "slope_cm-1_per_GPa": 4.0, "kinetic_energy_and_motion": "C 55%, H 42%; bends C₃H₅O₂ groups"}, {"frequency_cm-1": 1095, "symmetry": "Bg", "allowed_in": "Raman", "gruneisen_parameter": -0.01, "slope_cm-1_per_GPa": -0.4, "kinetic_energy_and_motion": "H 52%, C 46%; bends C₃H₅O₂ groups"}, {"frequency_cm-1": 1096, "symmetry": "Au", "allowed_in": "infrared", "gruneisen_parameter": 0.02, "slope_cm-1_per_GPa": 1.6, "kinetic_energy_and_motion": "H 50%, C 48%; bends C₃H₅O₂ groups"}, {"frequency_cm-1": 1098, "symmetry": "Bu", "allowed_in": "infrared", "gruneisen_parameter": 0.03, "slope_cm-1_per_GPa": 2.5, "kinetic_energy_and_motion": "C 55%, H 43%; bends C₃H₅O₂ groups"}, {"frequency_cm-1": 1098, "symmetry": "Ag", "allowed_in": "Raman", "gruneisen_parameter": 0.02, "slope_cm-1_per_GPa": 1.3, "kinetic_energy_and_motion": "H 50%, C 49%; bends C₃H₅O₂ groups"}, {"frequency_cm-1": 1099, "symmetry": "Bg", "allowed_in": "Raman", "gruneisen_parameter": 0.07, "slope_cm-1_per_GPa": 5.6, "kinetic_energy_and_motion": "C 56%, H 41%; bends C₃H₅O₂ groups"}, {"frequency_cm-1": 1274, "symmetry": "Au", "allowed_in": "infrared", "gruneisen_parameter": -0.03, "slope_cm-1_per_GPa": -3.0, "kinetic_energy_and_motion": "H 84%, C 16%; bends C₃H₅O₂ groups"}, {"frequency_cm-1": 1279, "symmetry": "Bg", "allowed_in": "Raman", "gruneisen_parameter": -0.03, "slope_cm-1_per_GPa": -2.5, "kinetic_energy_and_motion": "H 84%, C 16%; bends C₃H₅O₂ groups"}, {"frequency_cm-1": 1281, "symmetry": "Bu", "allowed_in": "infrared", "gruneisen_parameter": -0.03, "slope_cm-1_per_GPa": -2.5, "kinetic_energy_and_motion": "H 84%, C 16%; bends C₃H₅O₂ groups"}, {"frequency_cm-1": 1286, "symmetry": "Ag", "allowed_in": "Raman", "gruneisen_parameter": 0.0, "slope_cm-1_per_GPa": -0.2, "kinetic_energy_and_motion": "H 83%, C 16%; bends C₃H₅O₂ groups"}, {"frequency_cm-1": 1319, "symmetry": "Ag", "allowed_in": "Raman", "gruneisen_parameter": 0.0, "slope_cm-1_per_GPa": 0.2, "kinetic_energy_and_motion": "H 59%, C 32%; bends C₃H₅O₂ groups"}, {"frequency_cm-1": 1320, "symmetry": "Bg", "allowed_in": "Raman", "gruneisen_parameter": 0.02, "slope_cm-1_per_GPa": 1.7, "kinetic_energy_and_motion": "H 58%, C 33%; bends C₃H₅O₂ groups"}, {"frequency_cm-1": 1322, "symmetry": "Bu", "allowed_in": "infrared", "gruneisen_parameter": 0.02, "slope_cm-1_per_GPa": 2.0, "kinetic_energy_and_motion": "H 58%, C 32%; bends C₃H₅O₂ groups"}, {"frequency_cm-1": 1328, "symmetry": "Au", "allowed_in": "infrared", "gruneisen_parameter": 0.03, "slope_cm-1_per_GPa": 2.8, "kinetic_energy_and_motion": "H 60%, C 32%; bends C₃H₅O₂ groups"}, {"frequency_cm-1": 1382, "symmetry": "Ag", "allowed_in": "Raman", "gruneisen_parameter": -0.02, "slope_cm-1_per_GPa": -1.8, "kinetic_energy_and_motion": "H 76%, C 22%; bends C₃H₅O₂ groups"}, {"frequency_cm-1": 1383, "symmetry": "Au", "allowed_in": "infrared", "gruneisen_parameter": -0.02, "slope_cm-1_per_GPa": -1.8, "kinetic_energy_and_motion": "H 77%, C 22%; bends C₃H₅O₂ groups"}, {"frequency_cm-1": 1389, "symmetry": "Bu", "allowed_in": "infrared", "gruneisen_parameter": 0.02, "slope_cm-1_per_GPa": 2.3, "kinetic_energy_and_motion": "H 75%, C 24%; bends C₃H₅O₂ groups"}, {"frequency_cm-1": 1396, "symmetry": "Bg", "allowed_in": "Raman", "gruneisen_parameter": 0.03, "slope_cm-1_per_GPa": 3.0, "kinetic_energy_and_motion": "H 77%, C 22%; bends C₃H₅O₂ groups"}, {"frequency_cm-1": 1426, "symmetry": "Bu", "allowed_in": "infrared", "gruneisen_parameter": 0.02, "slope_cm-1_per_GPa": 2.0, "kinetic_energy_and_motion": "H 71%, C 21%; bends C₃H₅O₂ groups"}, {"frequency_cm-1": 1427, "symmetry": "Bg", "allowed_in": "Raman", "gruneisen_parameter": 0.01, "slope_cm-1_per_GPa": 1.1, "kinetic_energy_and_motion": "H 76%, C 18%; bends C₃H₅O₂ groups"}, {"frequency_cm-1": 1427, "symmetry": "Ag", "allowed_in": "Raman", "gruneisen_parameter": 0.01, "slope_cm-1_per_GPa": 0.7, "kinetic_energy_and_motion": "H 86%; bends C₃H₅O₂ groups"}, {"frequency_cm-1": 1431, "symmetry": "Au", "allowed_in": "infrared", "gruneisen_parameter": 0.02, "slope_cm-1_per_GPa": 2.2, "kinetic_energy_and_motion": "H 73%, C 20%; bends C₃H₅O₂ groups"}, {"frequency_cm-1": 1447, "symmetry": "Bg", "allowed_in": "Raman", "gruneisen_parameter": 0.05, "slope_cm-1_per_GPa": 5.2, "kinetic_energy_and_motion": "C 47%, H 31%, O 22%; stretches C–O symmetrically"}, {"frequency_cm-1": 1447, "symmetry": "Bu", "allowed_in": "infrared", "gruneisen_parameter": 0.05, "slope_cm-1_per_GPa": 4.9, "kinetic_energy_and_motion": "C 46%, H 33%, O 21%"}, {"frequency_cm-1": 1456, "symmetry": "Ag", "allowed_in": "Raman", "gruneisen_parameter": 0.06, "slope_cm-1_per_GPa": 6.3, "kinetic_energy_and_motion": "C 50%, O 25%, H 24%; stretches C–O symmetrically"}, {"frequency_cm-1": 1460, "symmetry": "Au", "allowed_in": "infrared", "gruneisen_parameter": 0.05, "slope_cm-1_per_GPa": 5.2, "kinetic_energy_and_motion": "C 46%, H 31%, O 23%; stretches C–O symmetrically"}, {"frequency_cm-1": 1467, "symmetry": "Au", "allowed_in": "infrared", "gruneisen_parameter": -0.01, "slope_cm-1_per_GPa": -1.3, "kinetic_energy_and_motion": "H 93%; bends C₃H₅O₂ groups"}, {"frequency_cm-1": 1475, "symmetry": "Bg", "allowed_in": "Raman", "gruneisen_parameter": 0.0, "slope_cm-1_per_GPa": -0.2, "kinetic_energy_and_motion": "H 96%; bends C₃H₅O₂ groups"}, {"frequency_cm-1": 1477, "symmetry": "Ag", "allowed_in": "Raman", "gruneisen_parameter": -0.01, "slope_cm-1_per_GPa": -0.6, "kinetic_energy_and_motion": "H 90%; bends C₃H₅O₂ groups"}, {"frequency_cm-1": 1486, "symmetry": "Au", "allowed_in": "infrared", "gruneisen_parameter": 0.0, "slope_cm-1_per_GPa": -0.1, "kinetic_energy_and_motion": "H 93%; bends C₃H₅O₂ groups"}, {"frequency_cm-1": 1486, "symmetry": "Ag", "allowed_in": "Raman", "gruneisen_parameter": 0.02, "slope_cm-1_per_GPa": 1.8, "kinetic_energy_and_motion": "H 89%; bends C₃H₅O₂ groups"}, {"frequency_cm-1": 1489, "symmetry": "Bu", "allowed_in": "infrared", "gruneisen_parameter": 0.02, "slope_cm-1_per_GPa": 2.6, "kinetic_energy_and_motion": "H 96%; bends C₃H₅O₂ groups"}, {"frequency_cm-1": 1494, "symmetry": "Bg", "allowed_in": "Raman", "gruneisen_parameter": 0.03, "slope_cm-1_per_GPa": 3.3, "kinetic_energy_and_motion": "H 87%; bends C₃H₅O₂ groups"}, {"frequency_cm-1": 1496, "symmetry": "Bu", "allowed_in": "infrared", "gruneisen_parameter": 0.03, "slope_cm-1_per_GPa": 3.7, "kinetic_energy_and_motion": "H 94%; bends C₃H₅O₂ groups"}, {"frequency_cm-1": 1561, "symmetry": "Ag", "allowed_in": "Raman", "gruneisen_parameter": 0.03, "slope_cm-1_per_GPa": 3.2, "kinetic_energy_and_motion": "C 68%, O 26%; stretches C–O antisymmetrically"}, {"frequency_cm-1": 1575, "symmetry": "Bu", "allowed_in": "infrared", "gruneisen_parameter": 0.03, "slope_cm-1_per_GPa": 3.1, "kinetic_energy_and_motion": "C 70%, O 25%; stretches C–O antisymmetrically"}, {"frequency_cm-1": 1594, "symmetry": "Au", "allowed_in": "infrared", "gruneisen_parameter": 0.04, "slope_cm-1_per_GPa": 4.4, "kinetic_energy_and_motion": "C 69%, O 25%; stretches C–O antisymmetrically"}, {"frequency_cm-1": 1596, "symmetry": "Bg", "allowed_in": "Raman", "gruneisen_parameter": 0.04, "slope_cm-1_per_GPa": 5.2, "kinetic_energy_and_motion": "C 67%, O 26%; stretches C–O antisymmetrically"}, {"frequency_cm-1": 3004, "symmetry": "Ag", "allowed_in": "Raman", "gruneisen_parameter": 0.02, "slope_cm-1_per_GPa": 4.0, "kinetic_energy_and_motion": "H 94%; stretches C–H"}, {"frequency_cm-1": 3004, "symmetry": "Bu", "allowed_in": "infrared", "gruneisen_parameter": 0.02, "slope_cm-1_per_GPa": 4.0, "kinetic_energy_and_motion": "H 94%; stretches C–H"}, {"frequency_cm-1": 3005, "symmetry": "Au", "allowed_in": "infrared", "gruneisen_parameter": 0.02, "slope_cm-1_per_GPa": 4.1, "kinetic_energy_and_motion": "H 94%; stretches C–H"}, {"frequency_cm-1": 3006, "symmetry": "Bg", "allowed_in": "Raman", "gruneisen_parameter": 0.02, "slope_cm-1_per_GPa": 4.4, "kinetic_energy_and_motion": "H 94%; stretches C–H"}, {"frequency_cm-1": 3020, "symmetry": "Ag", "allowed_in": "Raman", "gruneisen_parameter": 0.04, "slope_cm-1_per_GPa": 8.8, "kinetic_energy_and_motion": "H 97%; stretches C–H symmetrically"}, {"frequency_cm-1": 3021, "symmetry": "Au", "allowed_in": "infrared", "gruneisen_parameter": 0.04, "slope_cm-1_per_GPa": 8.8, "kinetic_energy_and_motion": "H 97%; stretches C–H symmetrically"}, {"frequency_cm-1": 3022, "symmetry": "Bg", "allowed_in": "Raman", "gruneisen_parameter": 0.04, "slope_cm-1_per_GPa": 8.6, "kinetic_energy_and_motion": "H 97%; stretches C–H symmetrically"}, {"frequency_cm-1": 3023, "symmetry": "Bu", "allowed_in": "infrared", "gruneisen_parameter": 0.04, "slope_cm-1_per_GPa": 9.1, "kinetic_energy_and_motion": "H 97%; stretches C–H symmetrically"}, {"frequency_cm-1": 3066, "symmetry": "Ag", "allowed_in": "Raman", "gruneisen_parameter": 0.04, "slope_cm-1_per_GPa": 9.4, "kinetic_energy_and_motion": "H 92%; stretches C–H"}, {"frequency_cm-1": 3066, "symmetry": "Bg", "allowed_in": "Raman", "gruneisen_parameter": 0.04, "slope_cm-1_per_GPa": 9.6, "kinetic_energy_and_motion": "H 92%; stretches C–H"}, {"frequency_cm-1": 3067, "symmetry": "Au", "allowed_in": "infrared", "gruneisen_parameter": 0.04, "slope_cm-1_per_GPa": 9.9, "kinetic_energy_and_motion": "H 92%; stretches C–H"}, {"frequency_cm-1": 3067, "symmetry": "Bu", "allowed_in": "infrared", "gruneisen_parameter": 0.04, "slope_cm-1_per_GPa": 10.0, "kinetic_energy_and_motion": "H 92%; stretches C–H"}, {"frequency_cm-1": 3089, "symmetry": "Bu", "allowed_in": "infrared", "gruneisen_parameter": 0.04, "slope_cm-1_per_GPa": 10.0, "kinetic_energy_and_motion": "H 91%; stretches C–H antisymmetrically"}, {"frequency_cm-1": 3090, "symmetry": "Ag", "allowed_in": "Raman", "gruneisen_parameter": 0.05, "slope_cm-1_per_GPa": 11.8, "kinetic_energy_and_motion": "H 91%; stretches C–H antisymmetrically"}, {"frequency_cm-1": 3091, "symmetry": "Bg", "allowed_in": "Raman", "gruneisen_parameter": 0.05, "slope_cm-1_per_GPa": 11.6, "kinetic_energy_and_motion": "H 91%; stretches C–H antisymmetrically"}, {"frequency_cm-1": 3091, "symmetry": "Au", "allowed_in": "infrared", "gruneisen_parameter": 0.05, "slope_cm-1_per_GPa": 11.1, "kinetic_energy_and_motion": "H 91%; stretches C–H antisymmetrically"}, {"frequency_cm-1": 3110, "symmetry": "Au", "allowed_in": "infrared", "gruneisen_parameter": 0.05, "slope_cm-1_per_GPa": 11.0, "kinetic_energy_and_motion": "H 91%; stretches C–H antisymmetrically"}, {"frequency_cm-1": 3111, "symmetry": "Bu", "allowed_in": "infrared", "gruneisen_parameter": 0.05, "slope_cm-1_per_GPa": 11.5, "kinetic_energy_and_motion": "H 91%; stretches C–H antisymmetrically"}, {"frequency_cm-1": 3112, "symmetry": "Ag", "allowed_in": "Raman", "gruneisen_parameter": 0.05, "slope_cm-1_per_GPa": 11.0, "kinetic_energy_and_motion": "H 91%; stretches C–H antisymmetrically"}, {"frequency_cm-1": 3112, "symmetry": "Bg", "allowed_in": "Raman", "gruneisen_parameter": 0.05, "slope_cm-1_per_GPa": 11.3, "kinetic_energy_and_motion": "H 91%; stretches C–H antisymmetrically"}], "bulk_modulus_GPa": 14, "percent_change_of_axes_for_1_percent_of_volume": {"a": 0.33, "b": 0.15, "c": 0.52}}, "structure": {"cell": {"a": 9.455, "b": 4.931, "c": 8.365, "beta": 93.25}, "sites": [["Li", "4e", 0.0061, 0.1001, 0.3553], ["H", "4e", 0.2147, 0.1639, 0.133], ["H", "4e", 0.3188, 0.7027, 0.2007], ["H", "4e", 0.3194, 0.1903, 0.9696], ["H", "4e", 0.4268, 0.7276, 0.0368], ["H", "4e", 0.4525, 0.5453, 0.6997], ["C", "4e", 0.1512, 0.5932, 0.4413], ["C", "4e", 0.2675, 0.0424, 0.0439], ["C", "4e", 0.3725, 0.6541, 0.6254], ["O", "4e", 0.0868, 0.0472, 0.833], ["O", "4e", 0.1214, 0.6624, 0.9678]], "relaxed_in": "r²SCAN+rVV10", "starting_structure": "a measured one from the Crystallography Open Database"}, "ground_state": {"method": "r²SCAN+rVV10", "program": "dft", "energy_above_hull_meV_per_atom": 58, "magnetic_order": "none"}, "notes_on_the_results": {"notes": ["In its harmonic spectrum, by frozen waves, a mode at Γ or on the zone's boundary is too soft, beside the calculation's noise, to be sure of its frequency or that it's real.", "The remaining notes are on the crystal's structure and ground state.", "Its volume ends 5% smaller than in the measured structure from which it began. The calculation leaves out thermal and zero-point expansion."]}, "run_times": {"this_property": ["r²SCAN+rVV10 relaxation in a fixed cell, 9 runs (44 atoms, 96 k-points): from 14 s (1 step) to 34 s (6 steps) on 16 vCPUs (AMD EPYC), summing to 4.1 min.", "r²SCAN+rVV10 finite-difference Γ-point phonons with their ground state, 3 runs (44 atoms, 24 k-points): 4.1 to 6.7 min each on 16 vCPUs (Intel Xeon), summing to 16 min.", "Together these used 5.5 vCPU-hours."]}}